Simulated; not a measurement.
{"formula": "La2PSe", "space_group": "R-3m", "property": "plasma frequency and Fermi velocity", "method": {"name": "r²SCAN+rVV10", "program": "The DFT code and BoltzTraP2 26.3.1", "known_error": "In our tests on 28 metals, its plasma frequencies missed the measured ones by 13% in the median and were mostly too high, most of all in the magnets Fe and FeSn, at 1.7 and 2.6 times the measured."}, "notes": ["BoltzTraP2 interpolated the bands from 213 irreducible k-points. The sums over the Fermi surface are at 300 K, without spin–orbit coupling. The plasma frequency is Drude's, unscreened. All electrons are taken to have one mean free path λ, which isn't calculated. Correlations that make electrons heavier are left out."], "structure": {"cell": {"a": 4.269, "c": 21.189}, "sites": [["La", "6c", 0, 0, 0.2553], ["P", "3a", 0, 0, 0], ["Se", "3b", 0, 0, 0.5]], "relaxed_in": "r²SCAN+rVV10", "starting_structure": "a calculated one from the Alexandria database"}, "values": {"plasma_frequency_eV": 4.0, "rms_fermi_velocity_1e5_m_per_s": 6.57, "resistivity_times_mean_free_path_1e-16_ohm_m2": 21.1, "lowest_plasma_frequency_eV": 3.79, "highest_plasma_frequency_eV": 4.1, "resistivity_times_mean_free_path_along_best_axis_1e-16_ohm_m2": 20.5, "resistivity_times_mean_free_path_along_worst_axis_1e-16_ohm_m2": 22.3}, "ground_state": {"method": "r²SCAN+rVV10", "program": "dft", "energy_above_hull_meV_per_atom": 0, "magnetic_order": "none"}, "notes_on_the_results": {"notes": ["The plasma frequency is 4.10 eV in the ab plane and 3.79 along c, with a root mean square of 4.00. On their own k-mesh, these sums have 0.40 states per eV and atom at the Fermi level.", "The resistivity times λ is 20.5 × 10⁻¹⁶ Ω m² in the ab plane and 22.3 along c, with a harmonic mean of 21.1."]}, "run_times": {"this_property": ["r²SCAN+rVV10 single point with band energies, 2 runs (4 atoms, 500 k-points): 14 s (bands at 98 k-points) and 18 s (bands at 213 k-points) on 4 vCPUs (AMD EPYC).", "r²SCAN+rVV10 single point with band energies (4 atoms, 500 k-points, bands at 320 k-points): 9 s on 16 vCPUs (AMD EPYC).", "BoltzTraP2, band interpolation and Boltzmann transport, 2 runs (4 atoms, 2 bands): 5 s (98 irreducible k-points) and 5 s (213 irreducible k-points) on 4 vCPUs (AMD EPYC).", "Together these used 5.2 vCPU-minutes."]}}